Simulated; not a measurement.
{"formula": "La3CoWO6S3", "space_group": "P6_3/m", "property": "point defect", "of": {"defect": "S on O's site"}, "method": {"name": "HSE06 supercell at one k-point, with the atoms held where r²SCAN left them after a search in PBEsol, and corrected for its size", "program": "VASP 6.6.1, with our DFT code for the band gap and the permittivities, and pydefect 0.10.1 for the correction"}, "notes": ["Charges from +2 to −2 were calculated, in a supercell of 84 atoms whose images lie 10.9 Å apart. There, at one mean-value k-point, away from Γ, VASP relaxed 14 defect structures with PBEsol, and then, with r²SCAN, the best at each charge that the defect held. A relaxation stops, often at its first step in the second functional, once it is predicted to gain under 4 meV more in the first or 8 meV in the second, and that gain is counted. One that runs out of steps may have up to 50 meV left. The size correction (after Kumagai and Oba) uses a static permittivity of 22 to 25 by axis.", "The remaining notes are on the crystal's structure and ground state.", "The gap in r²SCAN is typically 20 to 30% too narrow, by our tests."], "caution": "Some of these results are doubtful; see the notes after them.", "structure": {"cell": {"a": 9.385, "c": 5.539}, "sites": [["La", "6h", 0.4055, 0.09, 0.25], ["Co", "2b", 0, 0, 0], ["W", "2c", "1/3", "2/3", 0.25], ["O", "12i", 0.1626, 0.5265, 0.0259], ["S", "6h", 0.0441, 0.8318, 0.25]], "relaxed_in": "r²SCAN", "starting_structure": "a calculated one from the Alexandria database"}, "values": {}, "ground_state": {"method": "r²SCAN", "program": "our DFT code", "energy_above_hull_meV_per_atom": 0, "magnetic_order": "none"}, "notes_on_the_results": {"notes": ["VASP then ran HSE06 on two of the defect's structures and on the perfect cell, with the atoms held. Those are the states that were stable in r²SCAN or might become so, and the hybrid hasn't tested any other charge. The valence-band top is the perfect cell's highest level, moved by r²SCAN's step from its k-point to the true top, and the gap of 2.0 eV is HSE06's by our DFT code. These values leave out spin–orbit coupling, which hardly changes the ground state's gap.", "Its levels in HSE06 aren't settled, since the study in r²SCAN, with self-interaction taken out, traps a hole on it, and the hybrid binds it less than that study does, and by under 0.6 eV if at all, on a structure from that study.", "Counting from the valence-band top, the study from r²SCAN's energies, in the same gap, has (+1/0) at 0.33 eV. That study's energy at a charge of +1 isn't plain r²SCAN's, whose self-interaction tends to spread a carrier. The trapped hole's energy is taken from its orbital, as calculated in the same structure without that carrier. Not all of that study's levels are settled.", "These further numbers aren't settled. A state at a charge of +1 isn't counted, since some of the charge is in a band. If it is counted, then by HSE06's own states, at +1 and 0, (+1/0) lies 0.00 eV above the valence-band top. The energy of so spread a hole depends on the cell. At its one k-point, the perfect crystal's highest filled level lies 0.01 eV below the valence-band top, and the hole gains up to 0.10 eV by exchange with itself.", "An electron that might trap itself beside it wasn't sought. The host's Co may turn high-spin beside a defect, which wasn't sought, so lower states may have been missed."], "on_the_method": {"known_error": "This sort of defect wasn't checked systematically, but donors' levels deeper than 0.1 eV were 0.3 eV from measured ones on average, and anion vacancies' 0.5 eV."}}, "run_times": {"this_property": ["Our DFT code, HSE06 single point with band energies (28 atoms, 45 k-points, bands at 3 k-points): 6.4 min on 16 vCPUs (AMD EPYC).", "Our DFT code, r²SCAN single point with band energies (28 atoms, 54 k-points, bands at 4 k-points): 25 s on 4 vCPUs (AMD EPYC).", "Our DFT code, r²SCAN DFPT Γ-point phonons, permittivity and Born charges with their ground state (28 atoms, 96 k-points, further k-points of its own for the field's response): 2.5 min on 16 vCPUs (AMD EPYC).", "pydefect, finite-size charge corrections, 18 runs: 2 to 6 s each on 4 vCPUs, summing to 50 s.", "Its runs, timed or not, include those on the perfect crystal, and the semilocal search for the defect's structures."]}}